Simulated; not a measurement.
{"material": "amorphous Si₈₈Zr₁₂ oxynitride with 78% N", "nominal_atomic_percent": {"N": 46.02, "O": 12.98, "Si": 36.08, "Zr": 4.92}, "how_its_cells_were_made": "The learned potential PET-MAD-S 1.6 cooled 6 melts of about 100 atoms (starting temperature 3700 to 4300 K) at 82 to 94 K/ps, with its pressure corrected to DFT's, to 45% of their starting temperature, and then to 300 K in a few ps. VASP, in r²SCAN+rVV10 without spin, then relaxed each glass's atoms and volume at 0 K. Springs kept the hot anions from pairing. So fast a quench leaves more disorder than a real glass has, and the composition may really crystallise or unmix.", "cell": "Number 2 of 6. One cell's values scatter about the glass's.", "atoms_in_the_cell": {"N": 46, "O": 13, "Si": 36, "Zr": 5}, "structure": {"method": "A learned potential's quench, last relaxed in r²SCAN+rVV10 by our DFT code.", "cubic_cell_side_angstrom": 10.534, "positions_angstrom": {"N": [[8.17, 10.48, 7.41], [0.17, 1.46, 6.65], [9.63, 9.19, 5.37], [3.36, 9.36, 1.19], [0.86, 9.08, 2.63], [9.6, 6.64, 0.62], [9.85, 2.05, 1.19], [2.99, 1.98, 7.65], [1.54, 10.14, 5.23], [2.04, 6.75, 6.84], [1.83, 2.56, 5.22], [8.05, 5.16, 5.69], [0.99, 0.08, 0.1], [3.59, 4.04, 1.33], [1.62, 6.4, 1.85], [8.28, 8.83, 1.97], [0.32, 4.94, 5.16], [9.94, 6.75, 7.01], [1.29, 8.18, 10.38], [7.33, 7.89, 6.24], [4.12, 1.53, 1.1], [4.24, 10.24, 9.12], [4.57, 6.49, 5.53], [5.96, 5.28, 0.33], [9.02, 3.85, 3.3], [1.08, 4.1, 7.6], [9.73, 1.67, 9.1], [7.31, 6.16, 8.37], [5.49, 3.34, 6.68], [1.65, 5.58, 9.87], [8.26, 2.82, 7.38], [1.53, 2.79, 10.18], [9.68, 4.41, 9.48], [7.57, 2.98, 10.23], [4.96, 7.68, 7.6], [3.91, 5.1, 8.08], [7.24, 8.54, 9.57], [1.69, 9.84, 7.98], [9.79, 6.79, 3.48], [4.67, 5.97, 2.87], [2.79, 4.98, 4.11], [4.3, 3.26, 9.65], [10.22, 1.24, 3.78], [8.0, 0.18, 10.48], [2.35, 7.74, 4.15], [6.96, 2.73, 4.78]], "O": [[7.36, 10.24, 4.77], [5.0, 0.97, 5.4], [6.41, 4.08, 2.49], [3.02, 0.14, 3.27], [4.8, 7.52, 10.03], [9.82, 9.18, 8.87], [7.4, 1.88, 2.1], [1.05, 3.43, 2.87], [7.48, 6.35, 2.18], [5.49, 0.09, 2.97], [5.13, 8.97, 5.03], [5.71, 9.5, 0.85], [4.48, 3.08, 3.83]], "Si": [[8.87, 7.21, 2.05], [1.51, 2.59, 6.92], [4.42, 9.16, 10.37], [3.58, 6.48, 4.16], [6.05, 5.66, 1.98], [0.8, 1.14, 5.09], [7.5, 3.12, 3.26], [3.86, 4.36, 2.96], [0.34, 1.61, 10.42], [8.27, 1.7, 0.66], [2.14, 9.45, 3.85], [1.65, 9.32, 1.07], [10.19, 2.64, 2.77], [0.98, 7.24, 3.07], [8.12, 9.4, 6.04], [9.24, 1.35, 7.44], [5.73, 10.36, 4.52], [6.13, 7.42, 8.82], [3.13, 2.69, 0.33], [9.36, 5.24, 4.41], [1.49, 3.98, 4.36], [3.06, 0.33, 8.22], [7.29, 9.32, 0.65], [7.26, 3.65, 6.24], [0.8, 9.44, 9.37], [4.24, 3.42, 7.94], [8.3, 9.79, 9.0], [5.28, 2.55, 5.15], [0.86, 4.23, 9.32], [4.12, 0.16, 2.05], [0.7, 5.62, 6.74], [0.83, 6.62, 0.4], [8.75, 3.1, 8.99], [8.25, 6.48, 6.89], [3.72, 6.45, 7.07], [5.6, 7.76, 6.03]], "Zr": [[5.71, 3.07, 0.66], [8.11, 5.53, 10.23], [3.77, 5.49, 10.18], [9.47, 9.85, 3.5], [0.89, 8.54, 6.48]]}}, "density": {"method": "The volume that VASP's r²SCAN+rVV10 gave after the learned potential's quench.", "known_error": "It was 4% from the measured density (root mean square) in 45 oxide glasses and dense films.", "g_per_cm3": 3.3}, "thermal_conductivity": {"method": "Calculated by the harmonic theory of Allen and Feldman, in r²SCAN+rVV10 without spin, by our plane-wave PAW DFT code. That relaxed the cell's atoms again at its volume, to 0.003 eV/Å, and found its force constants by perturbation theory, at 500 eV and Γ. They were interpolated to 4×4×4 wavevectors, with the long-ranged forces of the Born charges. A mode's diffusivity sums its couplings to the others by the heat flux, and we gave that sum's delta function a Gaussian's standard deviation of 1.7 meV, which is four spacings of the lower half of the modes. The modes have Bose–Einstein statistics, and the structure is frozen at every temperature. Anharmonicity, the long free paths of sound waves, any electrons' heat and a film's interfaces are left out.", "known_error": "It usually reads low, and it failed its check on films. For about 55 bulk oxide glasses at room temperature, it gave a median 0.8 of the measured value, and 0.65 to 1.1 for eight in ten. About a quarter of those were measured as diffusivities, which we multiplied by our own heat capacities. For 19 oxide and nitride films the median was 0.8 too, but that range was 0.5 to 1.6, and it predicted the changes between one laboratory's films no better than assuming none. In–Zn and In–Ga–Zn oxides read 0.45 to 0.75, and no oxide of Hf or Zr could be checked. Other temperatures are nearly unchecked, and the cold values can be much lower still, as Si₃N₄'s was at 100 K.", "at_300_k_w_per_m_k": 1.18, "along_x_y_and_z_at_300_k_w_per_m_k": [1.2, 1.16, 1.18], "by_temperature_w_per_m_k": {"100 K": 0.446, "150 K": 0.708, "200 K": 0.911, "250 K": 1.06, "300 K": 1.18, "400 K": 1.33, "500 K": 1.43, "600 K": 1.49}}, "dielectric_response": {"method": "Perturbation theory in r²SCAN+rVV10 by our DFT code, on a shifted 2×2×2 mesh, with the ions' part from the harmonic modes at Γ. One soft mode can dominate that part in a cell.", "known_error": "These weren't themselves checked against measurements. In 356 oxide cells both constants were a median 2% above those of a method in VASP, whose static constant erred by about 25% against measured oxides. That one was 1.6 to 1.8 times too high for five of nine films with much La or Zr, and only 0.4 to 0.6 of the four highest measured constants, those of Nb₂O₅, SrTa₂O₆, LaLuO₃ and a bismuth borate.", "electronic_dielectric_constant": 4.18, "static_dielectric_constant": 10.2, "mean_born_charges_e": {"N": -2.5, "O": -2.07, "Si": 3.32, "Zr": 4.49}}, "run_times": ["r²SCAN+rVV10 relaxation, perturbation theory with a field and Allen–Feldman sums in our DFT code (100 atoms): 357 s on 16 vCPUs (AMD EPYC)."]}